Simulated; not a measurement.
{"formula": "SrPtUO6", "space_group": "P-31c", "property": "band gap", "method": {"name": "HSE06, without phonons or spin–orbit coupling, but for the values that name the coupling", "program": "dft", "known_error": "In our three tests on gaps that end in an empty f level, HSE06 without spin–orbit coupling lay 0 to 1.1 eV above the measured optical gap."}, "notes": ["If this gap lies between the filled and the empty d levels of Pt, excitations within that shell can absorb light far below it.", "The change that spin–orbit coupling makes to the gap is from HSE06 made self-consistent with it."], "structure": {"cell": {"a": 5.351, "c": 11.024}, "sites": [["Sr", "2b", 0, 0, 0], ["Pt", "2c", "1/3", "2/3", 0.25], ["U", "2d", "2/3", "1/3", 0.25], ["O", "12i", 0.0104, 0.3643, 0.1472]], "relaxed_in": "r²SCAN", "starting_structure": "a calculated one from the Alexandria database"}, "values": {"band_gap_eV": 3.09, "gap_type": "direct", "valence_top_at": "Γ", "conduction_bottom_at": "Γ", "least_direct_gap_eV": 3.09, "band_gap_with_spin_orbit_eV": 2.87, "least_direct_gap_with_spin_orbit_eV": 2.87}, "ground_state": {"method": "r²SCAN", "program": "dft", "energy_above_hull_meV_per_atom": 69, "band_gap_eV": 1.43, "band_gap_with_spin_orbit_eV": 1.29, "magnetic_order": "none"}, "run_times": {"this_property": ["HSE06 single point with band energies (18 atoms, 75 k-points, bands at 3 k-points): 2.6 min on 16 vCPUs (Intel Xeon).", "HSE06 single point (18 atoms, 18 k-points): 14 s on 16 vCPUs (AMD EPYC).", "HSE06+SOC single point (18 atoms, 18 k-points): 3.7 min on 16 vCPUs (Intel Xeon).", "Together these used 1.7 vCPU-hours."]}}